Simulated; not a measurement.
{"formula": "C10H10Cl2N2", "space_group": "C2/c", "property": "refractive index and optical absorption", "method": {"name": "r²SCAN+rVV10 by independent particles, moved to HSE06's gap, without excitons, local fields, phonons or spin–orbit coupling", "program": "dft", "known_error": "In our tests on three crystals of molecules or rare-gas atoms the refractive index was 6 to 9% too high, partly because their relaxed cells are denser than the measured ones."}, "notes": ["Local fields, which are strong in a molecule or a molecular ion, would lower the index most along its bonds, and can halve the birefringence.", "The onsets rest on HSE06's gap, which is too narrow in such crystals, and leave out excitons, which lower a real edge and so take back much of that error, or reverse it. In our two tests, that gap lay 0.3 and 0.4 eV above the measured edge of absorption.", "Coordinates of k are in the reciprocal axes of the conventional cell.", "The remaining notes are on the crystal's structure and ground state.", "In a crystal of molecules, the gap in r²SCAN+rVV10 was typically 35 to 45% narrower than by G₀W₀ in our tests."], "values": {"refractive_index_at_long_wavelengths": 1.87, "electronic_permittivity": 3.49, "refractive_index_at_589_nm": 1.95, "refractive_index_at_589_nm_by_polarisation": {"nearly perpendicular to the ab plane": 1.67, "at 5° from a": 2.05, "along b": 2.12}, "birefringence_at_long_wavelengths": 0.394, "birefringence_at_589_nm": 0.446, "abbe_number": 10, "onset_of_direct_absorption_at_1_per_μm_eV": 2.98, "onset_above_band_gap_eV": 0.02, "onset_of_direct_absorption_at_10_per_μm_eV": 3.09, "direct_absorption_at_589_nm_per_μm": 0, "efficiency_of_an_ideal_solar_cell_0.5_μm_thick_by_direct_absorption_percent": 4.7}, "structure": {"cell": {"a": 12.609, "b": 12.094, "c": 6.89, "beta": 113.16}, "sites": [["C", "4e", 0, 0.0773, 0.25], ["C", "4e", 0, 0.1992, 0.25], ["C", "8f", 0.0875, 0.3719, 0.228], ["C", "8f", 0.0904, 0.2581, 0.2288], ["C", "8f", 0.1008, 0.0961, 0.802], ["C", "8f", 0.1031, 0.0178, 0.3037], ["H", "4e", 0, 0.5105, 0.25], ["H", "4e", 0, 0.765, 0.25], ["H", "8f", 0.1522, 0.4244, 0.2093], ["H", "8f", 0.1626, 0.2174, 0.2102], ["H", "8f", 0.1764, 0.1482, 0.8457], ["H", "8f", 0.1858, 0.0588, 0.3466], ["N", "4e", 0, 0.4249, 0.25], ["N", "4e", 0, 0.8508, 0.25], ["Cl", "8f", 0.1524, 0.3625, 0.7772]], "relaxed_in": "r²SCAN+rVV10", "starting_structure": "a measured one from the Crystallography Open Database"}, "ground_state": {"method": "r²SCAN+rVV10", "program": "dft", "energy_above_hull_meV_per_atom": 222, "magnetic_order": "none"}, "notes_on_the_results": {"notes": ["Every transition is moved up by 0.86 eV, which makes the least direct gap 2.98 eV, as in HSE06. That is also its band gap, to within 0.02 eV.", "The transition across r²SCAN+rVV10's least direct gap, at a point near k = (0.06, 0, −0.35), is weak: its Kane energy 2|p|²/m is 0.09 eV, as a mean over polarisations. That is summed over the 2 transitions within about 0.03 eV of the lowest. The first transition at that point whose mean Kane energy is 1 eV or more lies 1.81 eV higher.", "The polarisations' onsets lie close together: their spread, from where one reaches 1 per μm to where all do, is 0.05 eV.", "Up to 10 eV, the mean ε₂, smoothed by 0.1 eV, has peaks of 1.8 at 3.3 eV, 4.7 at 4.7 eV, 4.4 at 6.6 eV and 2.4 at 8.2 eV.", "Sunlight (AM1.5G) offers 2.1 mA/cm² above the band gap of 2.96 eV, of which a film 500 nm thick on a mirror, with no reflection at its front, absorbs 1.9. With only the radiative loss of a perfect absorber with that gap, a film's efficiency would be 4.7%."]}, "run_times": {"this_property": ["HSE06 single point with band energies (48 atoms, 18 k-points, bands at 8 k-points): 48 s on 16 vCPUs (Intel Xeon).", "r²SCAN+rVV10 single point with independent-particle optics (48 atoms, 36 k-points, 191 bands, k·p interpolation between the k-points): 27 s on 16 vCPUs (Intel Xeon).", "r²SCAN+rVV10 single point with independent-particle optics (48 atoms, 36 k-points, 1 k-point for the optics, 63 empty bands): 20 s on 16 vCPUs (Intel Xeon).", "Together these used 25 vCPU-minutes."]}}